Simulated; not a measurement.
{"series": "added Cl, on bare Ru(10-10)", "what_changes": "the coverage", "about": "These values are gathered from the members' own records, and the series may have further members that aren't given here. A pair of members is compared in the methods that have both. The methods disagree on it if two put it in opposite orders, each by more than any stated margin, and it's otherwise too close to tell if one is within that margin. Signs are counted likewise. A percentage is null where the mean size is within the margin. Agreement between methods doesn't show that they're right.", "quantities": [{"quantity": "the mean energy of 1/2 Cl₂(g) → Cl(surface), in eV", "methods_and_checks": ["r²SCAN+rVV10, on the lowest structures that a search on learned potentials and DFT's relaxations found. A mean or a change counts from the starting surface. RPBE and rev-vdW-DF2 are single points on the r²SCAN+rVV10 structures and lattice, and of those only rev-vdW-DF2 has dispersion. The cell keeps the untreated lattice, so a modified layer can be strained. Energies have no zero-point, thermal or spin–orbit terms, and none is a barrier. Against measurements, r²SCAN+rVV10 overbound atoms on metals by a mean 12% of their bonds (28% for halogens), where RPBE erred by 5%, and its shifts of levels were off by 38%. Both missed our marks."], "members": [{"member": "1.1 per nm², or 1/8 for each (1×1) cell of the unreconstructed face", "note": "The added atoms lie on the surface, and break none of its back bonds. Its own record lists a doubt.", "r²SCAN+rVV10": -2.81, "RPBE": -2.22, "rev-vdW-DF2": -2.62}, {"member": "2.2 per nm², or 1/4 for each (1×1) cell of the unreconstructed face", "note": "The added atoms lie on the surface, and break none of its back bonds. Its own record lists a doubt.", "r²SCAN+rVV10": -2.83, "RPBE": -2.22, "rev-vdW-DF2": -2.63}, {"member": "4.4 per nm², or 1/2 for each (1×1) cell of the unreconstructed face", "note": "The added atoms lie on the surface, and break none of its back bonds. Its own record lists a doubt.", "r²SCAN+rVV10": -2.85, "RPBE": -2.22, "rev-vdW-DF2": -2.64}, {"member": "6.5 per nm², or 3/4 for each (1×1) cell of the unreconstructed face", "note": "The added atoms lie on the surface, and break none of its back bonds. Its own record lists a doubt.", "r²SCAN+rVV10": -2.68, "RPBE": -1.94, "rev-vdW-DF2": -2.46}, {"member": "8.7 per nm², or 1 for each (1×1) cell of the unreconstructed face", "note": "The added atoms lie on the surface, and break none of its back bonds. Its own record lists a doubt.", "r²SCAN+rVV10": -2.6, "RPBE": -1.78, "rev-vdW-DF2": -2.36}, {"member": "13.1 per nm², or 3/2 for each (1×1) cell of the unreconstructed face", "note": "Back bonds broken in the cell: 8. Added atoms that lie beneath a neighbour: 1. Atoms other than H, N, O, S and halogens that lie over 1.2 Å from the starting places that they best match: 1 Ru (up to 4.6 Å; 1 lifted by over 1.5 Å, and at most 4.3). A lifted Ru is in a nearly free RuCl₄ molecule, as its one bond to the rest is 2.77 Å long, against 2.27 for its shortest. Its own record lists a doubt.", "r²SCAN+rVV10": -1.92, "RPBE": -1.27, "rev-vdW-DF2": -1.7}, {"member": "17.4 per nm², or 2 for each (1×1) cell of the unreconstructed face", "note": "Back bonds broken in the cell: 15. Added atoms that lie beneath a neighbour: 3. Atoms other than H, N, O, S and halogens that lie over 1.2 Å from the starting places that they best match: 2 Ru (up to 7.4 Å; 2 lifted by over 1.5 Å, and at most 6.0). Its own record lists a doubt.", "r²SCAN+rVV10": -1.66, "RPBE": -1.07, "rev-vdW-DF2": -1.47}], "agreement": {"margin": 0.03, "all methods": {"on_each_member's_sign": {"agree": 7, "disagree": 0}, "on_each_pair's_order": {"agree": 18, "disagree": 0, "too_close_to_tell": 3}}, "RPBE against r²SCAN+rVV10": {"on_each_member's_sign": {"agree": 7, "disagree": 0}, "on_each_pair's_order": {"agree": 18, "disagree": 0, "too_close_to_tell": 3}, "mean_difference": 0.661, "mean_absolute_difference_as_percent_of_the_mean_size": 26.7, "mean_absolute_difference_in_changes_between_members_as_percent_of_their_mean_size": 18.4}, "rev-vdW-DF2 against r²SCAN+rVV10": {"on_each_member's_sign": {"agree": 7, "disagree": 0}, "on_each_pair's_order": {"agree": 18, "disagree": 0, "too_close_to_tell": 3}, "mean_difference": 0.21, "mean_absolute_difference_as_percent_of_the_mean_size": 8.5, "mean_absolute_difference_in_changes_between_members_as_percent_of_their_mean_size": 4.1}}}, {"quantity": "the change of the work function, in eV", "methods_and_checks": [{"for": ["1.1 per nm², or 1/8 for each (1×1) cell of the unreconstructed face", "2.2 per nm², or 1/4 for each (1×1) cell of the unreconstructed face", "4.4 per nm², or 1/2 for each (1×1) cell of the unreconstructed face", "6.5 per nm², or 3/4 for each (1×1) cell of the unreconstructed face", "8.7 per nm², or 1 for each (1×1) cell of the unreconstructed face"], "about": "r²SCAN+rVV10, on the lowest structures that a search on learned potentials and DFT's relaxations found. A mean or a change counts from the starting surface. RPBE and rev-vdW-DF2 are single points on the r²SCAN+rVV10 structures and lattice, and of those only rev-vdW-DF2 has dispersion. The cell keeps the untreated lattice, so a modified layer can be strained. Energies have no zero-point, thermal or spin–orbit terms, and none is a barrier. Against measurements, r²SCAN+rVV10 overbound atoms on metals by a mean 12% of their bonds (28% for halogens), where RPBE erred by 5%, and its shifts of levels were off by 38%. Both missed our marks."}, {"for": ["13.1 per nm², or 3/2 for each (1×1) cell of the unreconstructed face", "17.4 per nm², or 2 for each (1×1) cell of the unreconstructed face"], "about": "r²SCAN+rVV10, on the lowest structures that a search on learned potentials and DFT's relaxations found. A mean or a change counts from the starting surface. RPBE and rev-vdW-DF2 are single points on the r²SCAN+rVV10 structures and lattice, and of those only rev-vdW-DF2 has dispersion. The cell keeps the untreated lattice, so a modified layer can be strained. Energies have no zero-point, thermal or spin–orbit terms, and none is a barrier. Against measurements, r²SCAN+rVV10 overbound atoms on metals by a mean 12% of their bonds (28% for halogens), where RPBE erred by 5%, and its shifts of levels were off by 38%. Both missed our marks. A rebuilt layer's shift of levels depends on the structure that its search ended in, which all the methods share. In 76 such layers a second search moved it by a mean 22% (0.24 eV) in r²SCAN+rVV10, and by up to 2 eV, with a change of sign. It moved 78 plain overlayers' shifts by a mean 4%, and seven of those by 0.05 to 0.5 eV."}], "members": [{"member": "1.1 per nm², or 1/8 for each (1×1) cell of the unreconstructed face", "note": "Its own record lists a doubt.", "r²SCAN+rVV10": 0.19, "RPBE": 0.21, "rev-vdW-DF2": 0.17}, {"member": "2.2 per nm², or 1/4 for each (1×1) cell of the unreconstructed face", "note": "Its own record lists a doubt.", "r²SCAN+rVV10": 0.34, "RPBE": 0.38, "rev-vdW-DF2": 0.3}, {"member": "4.4 per nm², or 1/2 for each (1×1) cell of the unreconstructed face", "note": "Its own record lists a doubt.", "r²SCAN+rVV10": 0.61, "RPBE": 0.66, "rev-vdW-DF2": 0.5}, {"member": "6.5 per nm², or 3/4 for each (1×1) cell of the unreconstructed face", "note": "Its own record lists a doubt.", "r²SCAN+rVV10": 0.23, "RPBE": 0.28, "rev-vdW-DF2": 0.14}, {"member": "8.7 per nm², or 1 for each (1×1) cell of the unreconstructed face", "note": "Its own record lists a doubt.", "r²SCAN+rVV10": 0.0, "RPBE": 0.03, "rev-vdW-DF2": -0.1}, {"member": "13.1 per nm², or 3/2 for each (1×1) cell of the unreconstructed face", "note": "Its own record lists a doubt.", "r²SCAN+rVV10": 1.44, "RPBE": 1.51, "rev-vdW-DF2": 1.35}, {"member": "17.4 per nm², or 2 for each (1×1) cell of the unreconstructed face", "note": "Its own record lists a doubt.", "r²SCAN+rVV10": 1.78, "RPBE": 1.92, "rev-vdW-DF2": 1.71}], "agreement": {"margin": 0.03, "all methods": {"on_each_member's_sign": {"agree": 6, "disagree": 0, "too_close_to_tell": 1}, "on_each_pair's_order": {"agree": 20, "disagree": 0, "too_close_to_tell": 1}}, "RPBE against r²SCAN+rVV10": {"on_each_member's_sign": {"agree": 6, "disagree": 0, "too_close_to_tell": 1}, "on_each_pair's_order": {"agree": 21, "disagree": 0}, "mean_difference": 0.0571, "mean_absolute_difference_as_percent_of_the_mean_size": 8.7, "mean_absolute_difference_in_changes_between_members_as_percent_of_their_mean_size": 5.5}, "rev-vdW-DF2 against r²SCAN+rVV10": {"on_each_member's_sign": {"agree": 6, "disagree": 0, "too_close_to_tell": 1}, "on_each_pair's_order": {"agree": 20, "disagree": 0, "too_close_to_tell": 1}, "mean_difference": -0.0743, "mean_absolute_difference_as_percent_of_the_mean_size": 11.3, "mean_absolute_difference_in_changes_between_members_as_percent_of_their_mean_size": 5.0}}}, {"quantity": "the energy to take off Ru(g), in eV", "methods_and_checks": ["r²SCAN+rVV10. Each value is one local removal from the lowest structure that a search found, with ligands from within 5 Å. What stays behind was only relaxed, so a value is an upper bound, and can jump by several eV between members with the atom that was within reach and how well its hole heals. All the methods share those structures, so their agreement doesn't make such a jump a trend in etching. None has been checked against a measurement. RPBE and rev-vdW-DF2 are single points on the r²SCAN+rVV10 structures and lattice, and of those only rev-vdW-DF2 has dispersion. The cell keeps the untreated lattice, so a modified layer can be strained. Energies have no zero-point, thermal or spin–orbit terms, and none is a barrier."], "members": [{"member": "1.1 per nm², or 1/8 for each (1×1) cell of the unreconstructed face", "note": "Bonds cut: 8 Ru–Ru and 1 Ru–Cl. Its own record lists a doubt.", "r²SCAN+rVV10": 7.96, "RPBE": 7.09, "rev-vdW-DF2": 8.33}, {"member": "2.2 per nm², or 1/4 for each (1×1) cell of the unreconstructed face", "note": "Bonds cut: 8 Ru–Ru and 1 Ru–Cl. Its own record lists a doubt.", "r²SCAN+rVV10": 7.92, "RPBE": 7.07, "rev-vdW-DF2": 8.31}, {"member": "4.4 per nm², or 1/2 for each (1×1) cell of the unreconstructed face", "note": "Bonds cut: 8 Ru–Ru and 1 Ru–Cl. Its own record lists a doubt.", "r²SCAN+rVV10": 7.87, "RPBE": 7.0, "rev-vdW-DF2": 8.26}, {"member": "6.5 per nm², or 3/4 for each (1×1) cell of the unreconstructed face", "note": "Bonds cut: 8 Ru–Ru and 1 Ru–Cl. Its own record lists a doubt.", "r²SCAN+rVV10": 7.57, "RPBE": 6.74, "rev-vdW-DF2": 8.03}, {"member": "8.7 per nm², or 1 for each (1×1) cell of the unreconstructed face", "note": "Bonds cut: 8 Ru–Ru and 2 Ru–Cl. Its own record lists a doubt.", "r²SCAN+rVV10": 7.3, "RPBE": 6.32, "rev-vdW-DF2": 7.71}], "agreement": {"margin": 0.03, "all methods": {"on_each_member's_sign": {"agree": 5, "disagree": 0}, "on_each_pair's_order": {"agree": 9, "disagree": 0, "too_close_to_tell": 1}}, "RPBE against r²SCAN+rVV10": {"on_each_member's_sign": {"agree": 5, "disagree": 0}, "on_each_pair's_order": {"agree": 9, "disagree": 0, "too_close_to_tell": 1}, "mean_difference": -0.88, "mean_absolute_difference_as_percent_of_the_mean_size": 11.4, "mean_absolute_difference_in_changes_between_members_as_percent_of_their_mean_size": 19.2}, "rev-vdW-DF2 against r²SCAN+rVV10": {"on_each_member's_sign": {"agree": 5, "disagree": 0}, "on_each_pair's_order": {"agree": 9, "disagree": 0, "too_close_to_tell": 1}, "mean_difference": 0.404, "mean_absolute_difference_as_percent_of_the_mean_size": 5.2, "mean_absolute_difference_in_changes_between_members_as_percent_of_their_mean_size": 12.0}}}, {"quantity": "the energy to take off RuCl₃(g), in eV", "methods_and_checks": ["r²SCAN+rVV10. Each value is one local removal from the lowest structure that a search found, with ligands from within 5 Å. What stays behind was only relaxed, so a value is an upper bound, and can jump by several eV between members with the atom that was within reach and how well its hole heals. All the methods share those structures, so their agreement doesn't make such a jump a trend in etching. None has been checked against a measurement. RPBE and rev-vdW-DF2 are single points on the r²SCAN+rVV10 structures and lattice, and of those only rev-vdW-DF2 has dispersion. The cell keeps the untreated lattice, so a modified layer can be strained. Energies have no zero-point, thermal or spin–orbit terms, and none is a barrier."], "members": [{"member": "4.4 per nm², or 1/2 for each (1×1) cell of the unreconstructed face", "note": "Bonds cut: 8 Ru–Ru and 5 Ru–Cl. It had 1 of its 3 ligands, and took 2 from other atoms. Its own record lists a doubt.", "r²SCAN+rVV10": 9.3, "RPBE": 7.1, "rev-vdW-DF2": 9.15}, {"member": "6.5 per nm², or 3/4 for each (1×1) cell of the unreconstructed face", "note": "Bonds cut: 8 Ru–Cl and 10 Ru–Ru. It had none of its 3 ligands, and took 3 from other atoms. Its own record lists a doubt.", "r²SCAN+rVV10": 8.56, "RPBE": 5.74, "rev-vdW-DF2": 8.36}, {"member": "8.7 per nm², or 1 for each (1×1) cell of the unreconstructed face", "note": "Bonds cut: 7 Ru–Cl and 8 Ru–Ru. It had 2 of its 3 ligands, and took 1 from other atoms. Its own record lists a doubt.", "r²SCAN+rVV10": 7.95, "RPBE": 4.91, "rev-vdW-DF2": 7.75}, {"member": "17.4 per nm², or 2 for each (1×1) cell of the unreconstructed face", "note": "Bonds cut: 3 Ru–Cl. It had 3 of its 3 ligands already. Its own record lists a doubt.", "r²SCAN+rVV10": 2.54, "RPBE": 1.56, "rev-vdW-DF2": 2.71}], "agreement": {"margin": 0.03, "all methods": {"on_each_member's_sign": {"agree": 4, "disagree": 0}, "on_each_pair's_order": {"agree": 6, "disagree": 0}}, "RPBE against r²SCAN+rVV10": {"on_each_member's_sign": {"agree": 4, "disagree": 0}, "on_each_pair's_order": {"agree": 6, "disagree": 0}, "mean_difference": -2.26, "mean_absolute_difference_as_percent_of_the_mean_size": 31.9, "mean_absolute_difference_in_changes_between_members_as_percent_of_their_mean_size": 32.6}, "rev-vdW-DF2 against r²SCAN+rVV10": {"on_each_member's_sign": {"agree": 4, "disagree": 0}, "on_each_pair's_order": {"agree": 6, "disagree": 0}, "mean_difference": -0.095, "mean_absolute_difference_as_percent_of_the_mean_size": 2.5, "mean_absolute_difference_in_changes_between_members_as_percent_of_their_mean_size": 5.6}}}, {"quantity": "the energy to take off RuCl₄(g), in eV", "methods_and_checks": ["r²SCAN+rVV10. Each value is one local removal from the lowest structure that a search found, with ligands from within 5 Å. What stays behind was only relaxed, so a value is an upper bound, and can jump by several eV between members with the atom that was within reach and how well its hole heals. All the methods share those structures, so their agreement doesn't make such a jump a trend in etching. None has been checked against a measurement. RPBE and rev-vdW-DF2 are single points on the r²SCAN+rVV10 structures and lattice, and of those only rev-vdW-DF2 has dispersion. The cell keeps the untreated lattice, so a modified layer can be strained. Energies have no zero-point, thermal or spin–orbit terms, and none is a barrier."], "members": [{"member": "6.5 per nm², or 3/4 for each (1×1) cell of the unreconstructed face", "note": "Bonds cut: 9 Ru–Cl and 8 Ru–Ru. It had 2 of its 4 ligands, and took 2 from other atoms. Its own record lists a doubt.", "r²SCAN+rVV10": 9.63, "RPBE": 6.25, "rev-vdW-DF2": 9.05}, {"member": "8.7 per nm², or 1 for each (1×1) cell of the unreconstructed face", "note": "Bonds cut: 10 Ru–Cl and 8 Ru–Ru. It had 2 of its 4 ligands, and took 2 from other atoms. With the rest in its lowest known form it would be 8.63 eV in r²SCAN+rVV10, by a run with a doubt. Its own record lists a doubt.", "r²SCAN+rVV10": 9.32, "RPBE": 5.58, "rev-vdW-DF2": 8.63}, {"member": "13.1 per nm², or 3/2 for each (1×1) cell of the unreconstructed face", "note": "Bonds cut: 1 Ru–Cl. It had 4 of its 4 ligands already. Its own record lists a doubt.", "r²SCAN+rVV10": 0.91, "RPBE": -0.55, "rev-vdW-DF2": 0.56}, {"member": "17.4 per nm², or 2 for each (1×1) cell of the unreconstructed face", "note": "Bonds cut: 3 Ru–Cl. It had 4 of its 4 ligands already. With the rest in its lowest known form it would be 2.10 eV in r²SCAN+rVV10, by a run with a doubt. Its own record lists a doubt.", "r²SCAN+rVV10": 2.28, "RPBE": 0.86, "rev-vdW-DF2": 2.13}], "agreement": {"margin": 0.03, "all methods": {"on_each_member's_sign": {"agree": 3, "disagree": 1}, "on_each_pair's_order": {"agree": 6, "disagree": 0}}, "RPBE against r²SCAN+rVV10": {"on_each_member's_sign": {"agree": 3, "disagree": 1}, "on_each_pair's_order": {"agree": 6, "disagree": 0}, "mean_difference": -2.5, "mean_absolute_difference_as_percent_of_the_mean_size": 45.2, "mean_absolute_difference_in_changes_between_members_as_percent_of_their_mean_size": 26.7}, "rev-vdW-DF2 against r²SCAN+rVV10": {"on_each_member's_sign": {"agree": 4, "disagree": 0}, "on_each_pair's_order": {"agree": 6, "disagree": 0}, "mean_difference": -0.442, "mean_absolute_difference_as_percent_of_the_mean_size": 8.0, "mean_absolute_difference_in_changes_between_members_as_percent_of_their_mean_size": 5.6}}}]}